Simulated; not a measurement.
{"formula": "Mg2FeNb2O8", "space_group": "C2/c", "property": "effective masses", "method": {"name": "r²SCAN+U without spin–orbit coupling or phonons, as the bare bands' conductivity masses, averaged over each edge's carriers at 300 K", "program": "The DFT code and BoltzTraP2 26.3.1"}, "notes": ["A carrier's mass is the harmonic mean over directions.", "The distance to the next band is the least at one k-point, among the states within 0.1 eV of the edge.", "A density-of-states mass is that of one band with both spins which would hold as many carriers.", "The moments are held in their order, which a real crystal may have lost at 300 K. Another order, even of nearly the same energy, can halve or double a heavy mass.", "Values are capped at 50 mₑ. A heavier mass is only rough, and the interpolation's noise can make it far too light.", "These masses can depend strongly on the U, and with the same U two codes differed by a quarter in one of our tests. Real carriers in such a crystal may hop as small polarons, which are left out.", "Coordinates of k are in the reciprocal axes of the conventional cell.", "The remaining notes are on the crystal's structure and ground state.", "In our tests on oxides, the gap in r²SCAN with a U missed measured ones by 0.5 eV on average, and was about as often too wide as too narrow.", "r²SCAN+U can choose the wrong magnetic order, or give one to a crystal that really has none."], "caution": "Some of these results are doubtful; see the notes after them.", "structure": {"cell": {"a": 19.059, "b": 5.988, "c": 5.116, "beta": 90.14}, "sites": [["Mg", "8f", 0.2295, 0.1396, 0.2526], ["Fe", "4e", 0, 0.1544, 0.25], ["Nb", "8f", 0.1165, 0.3305, 0.7594], ["O", "8f", 0.0599, 0.1263, 0.9198], ["O", "8f", 0.0722, 0.3931, 0.4249], ["O", "8f", 0.1883, 0.3958, 0.0443], ["O", "8f", 0.1908, 0.1455, 0.616]], "relaxed_in": "r²SCAN+U (U = 2.5 eV on Fe)", "starting_structure": "a calculated one from the Materials Project"}, "values": {"electron_mass_mₑ": 3.4, "electron_masses_by_direction_mₑ": {"at 28° from the normal to the ab plane": 2.2, "at 13° from [10−1]": 2.9, "along b": 11}, "electron_density_of_states_mass_mₑ": 4.7, "effective_density_of_conduction_states_at_300_K_per_cm3": 2.5e+20, "conduction_bottom_at": "near k = (0.34, 0.09, 0.42)", "distance_to_the_next_conduction_band_of_its_spin_eV": 0.0, "distance_to_the_conduction_bottom_of_the_other_spin_eV": 0.17, "hole_mass_mₑ": 28, "hole_masses_by_direction_mₑ": {"along b": 18, "along c": 20, "along a": "over 50"}, "hole_density_of_states_mass_mₑ": 9.9, "effective_density_of_valence_states_at_300_K_per_cm3": 7.8e+20, "valence_top_at": "zone-boundary point k = (0.5, 0.5, 0)", "distance_to_the_next_valence_band_of_its_spin_eV": 0.0, "distance_to_the_valence_top_of_the_other_spin_eV": 1.19}, "ground_state": {"method": "r²SCAN+U", "program": "dft", "energy_above_hull_meV_per_atom": 10, "magnetic_order": "ferromagnetic", "kind_of_order_is_decided_in_this_method": false}, "notes_on_the_results": {"notes": ["Holes, whose edge lies at the zone-boundary point k = (0.5, 0.5, 0): 18.2 mₑ along b, 20.1 along c and 420 along a, with a harmonic mean of 28.1. Their density-of-states mass, that of one band with both spins which would hold as many carriers as all their valleys do, is 9.92 mₑ. At the edge's own wavevector, the next band of its spin lies 0.09 eV lower. Among the states within 0.1 eV of the edge, that vertical distance falls to zero. The other spin's edge lies about 1.19 eV lower.", "The remaining notes are on the crystal's structure and ground state.", "The lowest calculated mixture of competing phases rests on the fitted energy of Fe, with which that metal's compounds are usually off by 0.1 eV for each of its atoms, and seldom by over 0.3. Alloys and other metal-rich compounds of Fe are left out in r²SCAN+U, and one of them might lower the mixture.", "The magnetic order is undecided, since the lowest states are too close to rank with confidence."], "on_the_method": {"known_error": "We have no test on magnets or on bands as narrow as its electrons' and holes', whose masses depend strongly on the functional and the U, and whose real carriers often hop as small polarons."}}, "run_times": {"this_property": ["r²SCAN+U single point with band energies, 6 runs (26 atoms, 128 k-points, spin-polarised): from 17 s (bands at 2 k-points) to 98 s (bands at 320 k-points) on 16 vCPUs (AMD EPYC), summing to 5.5 min.", "BoltzTraP2, band interpolation and Boltzmann transport (26 atoms, 11 bands, 532 irreducible k-points): 11 s on 4 vCPUs (AMD EPYC).", "Together these used 88 vCPU-minutes."]}}